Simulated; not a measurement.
{"formula": "C11H16O8", "space_group": "P2_1", "property": "refractive index and optical absorption", "method": {"name": "r²SCAN+rVV10 by independent particles, moved to HSE06's gap, without excitons, local fields, phonons or spin–orbit coupling", "program": "dft", "known_error": "In our tests on three crystals of molecules or rare-gas atoms the refractive index was 6 to 9% too high, partly because their relaxed cells are denser than the measured ones."}, "notes": ["Local fields, which are strong in a molecule or a molecular ion, would lower the index most along its bonds, and can halve the birefringence, though they hardly changed a carbonate's.", "The onsets rest on HSE06's gap, which is too narrow in such crystals, and leave out excitons, which lower a real edge and so take back much of that error, or reverse it. In our two tests, that gap lay 0.3 and 0.4 eV above the measured edge of absorption.", "Coordinates of k are in the reciprocal axes of the conventional cell.", "The remaining notes are on the crystal's structure and ground state.", "In a crystal of molecules, the gap in r²SCAN+rVV10 was typically 35 to 45% narrower than by G₀W₀ in our tests."], "structure": {"cell": {"a": 5.725, "b": 6.765, "c": 14.89, "beta": 97.76}, "sites": [["C", "2a", 0.0219, 0, 0.4859], ["C", "2a", 0.0584, 0.7345, 0.7853], ["C", "2a", 0.0575, 0.5349, 0.153], ["C", "2a", 0.147, 0.7394, 0.1803], ["C", "2a", 0.1459, 0.0281, 0.5676], ["C", "2a", 0.1744, 0.0475, 0.9102], ["C", "2a", 0.1758, 0.1298, 0.3452], ["C", "2a", 0.186, 0.9708, 0.4177], ["C", "2a", 0.297, 0.8477, 0.9241], ["C", "2a", 0.3075, 0.7346, 0.8368], ["C", "2a", 0.3956, 0.024, 0.5572], ["H", "2a", 0.0283, 0.8044, 0.2245], ["H", "2a", 0.0634, 0.1616, 0.1734], ["H", "2a", 0.0839, 0.0479, 0.6325], ["H", "2a", 0.138, 0.8306, 0.1194], ["H", "2a", 0.1677, 0.4978, 0.5314], ["H", "2a", 0.1683, 0.8236, 0.3872], ["H", "2a", 0.1892, 0.4566, 0.1193], ["H", "2a", 0.197, 0.7568, 0.9666], ["H", "2a", 0.2232, 0.2722, 0.3769], ["H", "2a", 0.2556, 0.2123, 0.0163], ["H", "2a", 0.2934, 0.1482, 0.8803], ["H", "2a", 0.3035, 0.0933, 0.299], ["H", "2a", 0.4018, 0.6657, 0.2781], ["H", "2a", 0.4254, 0.8085, 0.7948], ["H", "2a", 0.4396, 0.4666, 0.8112], ["H", "2a", 0.4731, 0.4439, 0.9731], ["O", "2a", 0.018, 0.4311, 0.2337], ["O", "2a", 0.0562, 0.6358, 0.703], ["O", "2a", 0.1293, 0.1176, 0.9957], ["O", "2a", 0.3869, 0.5403, 0.861], ["O", "2a", 0.3859, 0.7448, 0.2228], ["O", "2a", 0.4176, 0.983, 0.4693], ["O", "2a", 0.4299, 0.5511, 0.3878], ["O", "2a", 0.4695, 0.3787, 0.0317]], "relaxed_in": "r²SCAN+rVV10", "starting_structure": "a measured one from the Crystallography Open Database"}, "values": {"refractive_index_at_long_wavelengths": 1.61, "electronic_permittivity": 2.59, "refractive_index_at_589_nm": 1.63, "refractive_index_at_589_nm_by_polarisation": {"along b": 1.56, "at 33° from a": 1.6, "at 40° from c": 1.72}, "birefringence_at_long_wavelengths": 0.139, "birefringence_at_589_nm": 0.153, "abbe_number": 52, "onset_of_direct_absorption_at_1_per_μm_eV": 4.86, "onset_above_band_gap_eV": 0.65, "onset_of_direct_absorption_at_10_per_μm_eV": 5.63, "direct_absorption_at_589_nm_per_μm": 0, "efficiency_of_an_ideal_solar_cell_0.5_μm_thick_by_direct_absorption_percent": 0.0}, "ground_state": {"method": "r²SCAN+rVV10", "program": "dft", "energy_above_hull_meV_per_atom": 243, "magnetic_order": "none"}, "notes_on_the_results": {"notes": ["Every transition is moved up by 1.27 eV, which makes the least direct gap 4.21 eV, as in HSE06. That is also its band gap, to within 0.02 eV.", "The transition across r²SCAN+rVV10's least direct gap, at the zone-boundary point k = (0, 0, 0.5), is forbidden or nearly so: its Kane energy 2|p|²/m is under 0.01 eV. The first transition at that point whose mean Kane energy is 1 eV or more lies 1.74 eV higher.", "Direct absorption that is under 1 per μm, but can still matter in a thick piece, begins at the least direct gap of 4.21 eV.", "Some polarisation reaches 1 per μm at 4.83 eV, and at 5.34 eV all of them do, a spread of 0.51 eV. The first polarisation lies at 25° from c and the last at 35° from a, 72° apart. In between, the strongest absorption falls back to 1.2 per μm, at 5.08 eV.", "Up to 11 eV, the mean ε₂, smoothed by 0.1 eV, has a peak of 1.8 at 6.1 eV."]}, "run_times": {"this_property": ["HSE06 single point with band energies (70 atoms, 16 k-points, bands at 5 k-points): 58 s on 32 vCPUs (Intel Xeon).", "r²SCAN+rVV10 single point with independent-particle optics (70 atoms, 32 k-points, 259 bands, k·p interpolation between the k-points): 76 s on 16 vCPUs (Intel Xeon).", "r²SCAN+rVV10 single point with independent-particle optics (70 atoms, 32 k-points, 1 k-point for the optics, 93 empty bands): 27 s on 16 vCPUs (AMD EPYC).", "Together these used 58 vCPU-minutes."]}}